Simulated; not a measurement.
{"formula": "Ag7AsS6", "space_group": "P2_13", "property": "band gap under pressure", "method": {"name": "r²SCAN, from cells of slightly less and more volume with the shape and atoms relaxed, at 0 K", "program": "dft", "known_error": "In our tests of r²SCAN on nine mostly stiff crystals without moments, the gap's dE/d ln V was on average 1.0 eV from the measured one and its dE/dP 7 meV per GPa, though a soft crystal's error per GPa can be many times that."}, "notes": ["The remaining notes are on the crystal's structure and ground state.", "r²SCAN puts Cu's and Ag's filled d levels too high, so such a compound's gap is typically 0.6 to 1.1 eV too narrow, and can close."], "caution": "Some of these results are doubtful; see the notes after them.", "structure": {"cell": {"a": 10.51}, "sites": [["Ag", "4a", 0.349, 0.349, 0.349], ["Ag", "12b", 0.0126, 0.2792, 0.0097], ["Ag", "12b", 0.0742, 0.8998, 0.7353], ["As", "4a", 0.7482, 0.7482, 0.7482], ["S", "4a", 0.217, 0.217, 0.217], ["S", "4a", 0.4819, 0.4819, 0.4819], ["S", "4a", 0.8691, 0.8691, 0.8691], ["S", "12b", 0.1294, 0.1219, 0.8631]], "relaxed_in": "r²SCAN", "starting_structure": "a measured one from the Crystallography Open Database"}, "values": {"gap_slope_with_pressure_meV_per_GPa": -6.5, "gap_slope_with_log_volume_eV": 0.31, "least_direct_gap_slope_with_log_volume_eV": 0.31, "hydrostatic_bulk_modulus_GPa": 48.7}, "ground_state": {"method": "r²SCAN", "program": "dft", "energy_above_hull_meV_per_atom": 0, "band_gap_eV": 0.83, "magnetic_order": "none"}, "notes_on_the_results": {"notes": ["With 2% less and more volume (steps of 0.02 in ln V), and the shape and atoms relaxed, the pressure changes by +1.03 and −0.92 GPa, which is a bulk modulus of 48.7 GPa.", "The r²SCAN gap changes by −4 meV when squeezed and by +8 meV when stretched, so dE/d ln V is 0.31 eV and dE/dP is −6.5 meV per GPa. The two sides differ, so that slope is rough.", "The gap stays direct, so the least direct gap has nearly the same slope.", "A slope of under 1 eV in the volume is within the method's error, so even its sign is unsure."]}, "run_times": {"this_property": ["r²SCAN relaxation in a fixed cell, 3 runs (56 atoms, 32 k-points): from 68 s (5 steps) to 77 s (6 steps) on 16 vCPUs (AMD EPYC), summing to 3.7 min.", "r²SCAN single point with band energies, 3 runs (56 atoms, 3×3×3 k-mesh, bands at 24 k-points): 52 to 64 s each on 16 vCPUs (AMD EPYC), summing to 2.9 min.", "Together these used 1.8 vCPU-hours."]}}